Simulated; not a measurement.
{"material": "amorphous SiO₂/largely crystalline HfO₂ with an oxide layer of 50% C and 50% Ta", "family": "dipole layers between amorphous silica and largely crystalline hafnia", "design": {"dopant": "Ta", "codopant": "C", "share": 50}, "added_cations_1e14_per_cm2": {"C": 3.63, "Ta": 3.63}, "method": "Learned potentials made this structure. NEP89 quenched the two films, and PET-MAD relaxed them, and then, with every mass set to 25 u, melted the middle of the stack at 5000 K, held it at 3200 K for 4.5 ps, cooled it to 1400 K in 9 ps and then to 100 K, and relaxed it. r²SCAN at 500 eV (PAW, Γ point, dipole correction) then relaxed it for up to 12 steps, towards 0.12 eV/Å. Atoms tagged 0 stayed where the potentials put them, and those tagged 2 moved as one body. The undoped stacks' and crystalline oxides' values were calculated beforehand in the DFT code, with the same PAW files. A threshold shift is the vacuum step of a blank, which is the same stack with a layer of HfO₂, less this stack's. In trials with C alone, no chain of bonds joined the silica to the hafnia in 12 of 16 cells. The shift of such a cell is that of two separate faces with the oxide between them, and not of a bonded gate stack. About half of the carbon was free CO₂.", "check_against_measurements": "This method missed its check: for six elements, differences between mean shifts were 0.32 V off, where 0.25 was allowed and predicting no change gives 0.44. That supports a large change's direction, and not its size. The other quantities are unchecked.", "limits": "There is no silicon channel, gate metal or fixed charge, and the layer was put at the interface by hand. The potentials have no explicit long-range electrostatics. PET-MAD's energies favour large dipoles more than r²SCAN's do, so it probably exaggerates differences between layers. The slab's free faces can set its gap. The melt's height is fixed by an assumed volume for each oxide, which the added thickness mostly repeats.", "note": "This is one small glass. Its step scatters from glass to glass by 0.6 to 1.2 V, depending on the layer, so only the mean of many is a prediction. A state's shares are as the DFT code divides it among the atoms, and another division would give other shares.", "zero_of_the_shifts": "The blank only adds HfO₂ to HfO₂, which should shift nothing, yet its vacuum step lies 0.26 ± 0.05 V from that of the stack with no layer, for an unknown cause. So the zero of these shifts is unsure by about that much, and those from the blank were mostly more negative than the measured ones.", "threshold_shift_of_all_cells_V": {"mean": -0.28, "standard_error": 0.088, "cells": 122, "mean_from_the_stack_with_no_layer": -0.017}, "r2SCAN": {"vacuum_step_hafnia_less_silica_eV": -0.639, "slab_gap_eV": 4.148, "highest_filled_state_shares": {"O": 0.94, "Si": 0.0, "Hf": 0.06, "C": 0.0, "Ta": 0.0}, "lowest_empty_state_shares": {"O": 0.36, "Si": 0.01, "Hf": 0.05, "C": 0.0, "Ta": 0.58}, "threshold_shift_V": -1.216, "largest_force_left_eV_per_angstrom": 0.922, "dopants": {"C": {"effective_coordination_number": 2.0, "oxygen_bond_angstrom": 1.156, "share_of_its_oxygens_on_Si": 0.0, "share_of_its_oxygens_on_Hf": 0.12}, "Ta": {"effective_coordination_number": 4.55, "oxygen_bond_angstrom": 1.909, "share_of_its_oxygens_on_Si": 0.12, "share_of_its_oxygens_on_Hf": 0.56}}, "Si_O_Si_bridges": 47, "oxygens_on_one_Si": 2, "O_O_bonds": 0}, "structure_from_the_learned_potentials": {"cell_angstrom": [10.5, 10.5, 30.0], "elements": "O O O O O O O O O O Si O O Si O Si O Si Si Si O O Si O Si Si O O O O O O O O O Si Si Si Si O O O O Si Si Si Si O O O O O O Si O Si Si Si O Si Si O O O Si O O O O O O O Hf O O Hf O O O Hf Hf O Hf O Hf Hf Hf Hf O Hf O O Hf O O O Hf Hf Hf O O O O O O O O O O O O Hf Hf O Hf Hf O O O Hf O O Hf O O O O O Hf O O O O O O Hf O O Hf O O O O Hf O O C C O O O Ta C O O O O Ta O O O O Ta O O O O Ta C O", "tags": "00000010100110011001011100111000000101111111001101010010101110101011111111121122221111221121212211222221111222121122121111112121212212212211222211111111111111111111111111", "positions_angstrom": [[5.554, 1.892, 6.171], [6.562, 4.452, 5.663], [10.26, 9.547, 7.609], [0.335, 1.472, 8.727], [4.855, 10.169, 7.536], [3.696, 0.195, 5.195], [9.653, 4.579, 11.662], [0.95, 10.071, 5.282], [1.44, 8.917, 12.448], [6.982, 8.707, 7.637], [5.445, 3.518, 6.465], [3.121, 7.376, 13.508], [4.758, 0.996, 11.306], [2.313, 3.588, 6.099], [0.058, 5.784, 7.874], [3.605, 6.908, 9.417], [2.929, 5.412, 12.047], [0.138, 5.9, 6.26], [1.889, 1.726, 8.331], [3.891, 6.692, 12.236], [4.656, 7.613, 8.441], [2.066, 7.051, 8.922], [1.451, 7.69, 13.47], [8.018, 3.776, 9.598], [2.177, 0.62, 5.655], [10.296, 10.442, 8.937], [7.115, 4.271, 12.02], [2.081, 0.816, 11.809], [8.705, 2.159, 11.521], [8.821, 9.131, 5.578], [3.919, 3.954, 6.008], [5.776, 3.847, 8.055], [0.394, 7.495, 5.91], [2.238, 0.575, 7.264], [6.264, 9.827, 5.395], [5.738, 10.207, 11.338], [7.304, 8.705, 6.023], [3.278, 1.545, 10.997], [0.805, 6.071, 9.262], [0.308, 6.638, 12.926], [8.863, 0.125, 9.694], [6.454, 5.779, 10.036], [3.739, 7.59, 10.888], [2.834, 4.558, 10.68], [7.601, 5.665, 6.105], [6.919, 4.729, 8.859], [8.679, 0.576, 11.257], [5.149, 9.279, 12.522], [7.612, 5.646, 7.728], [3.84, 5.294, 9.616], [9.173, 5.46, 5.659], [9.962, 0.04, 12.09], [2.057, 3.175, 7.647], [10.387, 9.056, 6.066], [0.836, 9.778, 10.01], [5.102, 0.3, 6.051], [6.777, 5.826, 11.646], [5.566, 8.991, 8.401], [1.375, 4.703, 9.981], [0.958, 10.157, 11.588], [8.388, 3.669, 11.188], [7.103, 7.134, 5.568], [5.464, 6.347, 12.441], [1.957, 2.213, 5.233], [9.733, 6.206, 11.762], [1.336, 4.87, 5.749], [5.788, 9.467, 9.916], [8.16, 6.688, 11.935], [3.259, 3.126, 11.231], [10.288, 6.757, 10.33], [2.987, 1.409, 9.434], [7.249, 0.065, 11.776], [4.684, 2.824, 19.397], [6.337, 4.191, 18.961], [4.84, 4.174, 21.039], [1.285, 7.213, 23.273], [0.967, 9.944, 20.071], [8.281, 1.829, 21.098], [8.284, 5.848, 24.748], [10.035, 4.548, 24.377], [4.787, 1.964, 23.276], [4.787, 5.845, 24.745], [10.121, 5.718, 20.734], [8.073, 9.492, 18.012], [9.654, 0.001, 17.094], [8.101, 8.162, 19.553], [6.533, 9.797, 24.375], [6.537, 4.552, 24.375], [9.518, 1.402, 18.704], [6.68, 0.408, 20.695], [6.533, 8.324, 22.983], [1.261, 7.132, 21.14], [1.284, 1.962, 23.277], [8.145, 6.908, 21.194], [1.283, 8.653, 24.798], [8.282, 0.595, 24.752], [4.632, 8.053, 19.137], [10.044, 0.729, 20.647], [10.032, 9.799, 24.376], [3.036, 3.074, 22.991], [10.035, 3.074, 22.989], [8.282, 8.654, 24.795], [4.788, 3.405, 24.802], [2.98, 6.762, 19.136], [1.234, 1.719, 21.193], [1.116, 8.084, 14.987], [8.498, 4.478, 20.332], [4.781, 0.595, 24.747], [10.035, 8.324, 22.985], [3.034, 8.326, 22.985], [0.586, 4.027, 17.854], [8.284, 7.212, 23.27], [3.034, 5.326, 20.56], [3.367, 9.132, 20.225], [4.784, 7.213, 23.271], [3.036, 4.548, 24.378], [3.324, 1.399, 19.022], [1.285, 5.844, 24.746], [6.1, 10.271, 15.237], [6.422, 5.455, 20.716], [9.966, 7.179, 19.285], [3.358, 4.167, 18.99], [1.431, 8.145, 19.299], [5.962, 7.744, 14.972], [8.285, 3.405, 24.802], [8.572, 9.772, 20.679], [10.032, 5.796, 22.79], [6.558, 1.639, 19.102], [8.285, 1.962, 23.277], [4.816, 1.415, 21.113], [1.284, 3.402, 24.805], [3.027, 0.547, 22.791], [1.408, 5.912, 16.79], [3.035, 5.797, 22.791], [10.03, 0.546, 22.792], [2.826, 0.489, 20.615], [4.784, 8.653, 24.799], [6.532, 0.547, 22.791], [8.124, 2.946, 19.066], [4.856, 6.8, 20.988], [1.282, 0.594, 24.75], [6.536, 5.797, 22.788], [6.537, 3.075, 22.988], [3.033, 9.8, 24.376], [4.739, 2.587, 17.0], [1.166, 4.579, 20.638], [6.938, 2.202, 14.731], [1.022, 4.954, 17.317], [3.31, 9.736, 15.101], [3.012, 3.382, 15.679], [2.827, 8.806, 17.738], [7.044, 5.406, 17.399], [9.534, 4.45, 14.778], [5.947, 2.394, 14.17], [0.913, 0.461, 16.147], [6.182, 9.107, 20.072], [7.89, 7.054, 16.782], [4.964, 9.162, 14.397], [5.754, 5.1, 16.287], [8.638, 9.718, 15.609], [8.599, 5.127, 14.643], [0.313, 8.958, 17.583], [1.827, 9.345, 16.251], [5.584, 8.694, 17.466], [10.47, 3.783, 14.895], [6.576, 6.687, 19.015], [8.33, 3.995, 17.38], [7.124, 8.752, 16.344], [3.872, 3.005, 16.337], [7.946, 2.034, 15.286]]}, "structure_after_r2SCAN": {"cell_angstrom": [10.5, 10.5, 30.0], "elements": "O O O O O O O O O O Si O O Si O Si O Si Si Si O O Si O Si Si O O O O O O O O O Si Si Si Si O O O O Si Si Si Si O O O O O O Si O Si Si Si O Si Si O O O Si O O O O O O O Hf O O Hf O O O Hf Hf O Hf O Hf Hf Hf Hf O Hf O O Hf O O O Hf Hf Hf O O O O O O O O O O O O Hf Hf O Hf Hf O O O Hf O O Hf O O O O O Hf O O O O O O Hf O O Hf O O O O Hf O O C C O O O Ta C O O O O Ta O O O O Ta O O O O Ta C O", "tags": "00000010100110011001011100111000000101111111001101010010101110101011111111121122221111221121212211222221111222121122121111112121212212212211222211111111111111111111111111", "positions_angstrom": [[5.554, 1.892, 6.171], [6.562, 4.452, 5.663], [10.26, 9.547, 7.609], [0.335, 1.472, 8.727], [4.855, 10.169, 7.536], [3.696, 0.195, 5.195], [9.621, 4.552, 11.646], [0.95, 10.071, 5.282], [1.345, 8.924, 12.544], [6.982, 8.707, 7.637], [5.445, 3.518, 6.465], [3.086, 7.4, 13.508], [4.757, 0.985, 11.278], [2.313, 3.588, 6.099], [0.058, 5.784, 7.874], [3.599, 6.916, 9.425], [2.939, 5.411, 12.066], [0.138, 5.9, 6.26], [1.889, 1.726, 8.331], [3.874, 6.709, 12.247], [4.656, 7.613, 8.441], [2.059, 7.056, 8.926], [1.393, 7.647, 13.509], [8.002, 3.769, 9.594], [2.177, 0.62, 5.655], [10.296, 10.442, 8.937], [7.074, 4.264, 12.017], [2.091, 0.777, 11.815], [8.622, 2.135, 11.505], [8.821, 9.131, 5.578], [3.919, 3.954, 6.008], [5.776, 3.847, 8.055], [0.394, 7.495, 5.91], [2.238, 0.575, 7.264], [6.264, 9.827, 5.395], [5.701, 10.172, 11.377], [7.304, 8.705, 6.023], [3.271, 1.534, 11.003], [0.8, 6.073, 9.267], [0.311, 6.585, 12.887], [8.854, 0.121, 9.682], [6.452, 5.781, 10.034], [3.714, 7.605, 10.897], [2.831, 4.559, 10.7], [7.601, 5.665, 6.105], [6.919, 4.729, 8.859], [8.643, 0.555, 11.248], [5.09, 9.317, 12.61], [7.612, 5.646, 7.728], [3.836, 5.305, 9.638], [9.173, 5.46, 5.659], [9.938, 0.062, 12.082], [2.057, 3.175, 7.647], [10.387, 9.056, 6.066], [0.818, 9.766, 10.029], [5.102, 0.3, 6.051], [6.76, 5.827, 11.648], [5.566, 8.991, 8.401], [1.374, 4.715, 9.996], [0.934, 10.144, 11.612], [8.349, 3.653, 11.189], [7.103, 7.134, 5.568], [5.457, 6.378, 12.438], [1.957, 2.213, 5.233], [9.714, 6.177, 11.748], [1.336, 4.87, 5.749], [5.754, 9.437, 9.937], [8.148, 6.672, 11.946], [3.234, 3.117, 11.236], [10.254, 6.739, 10.314], [2.975, 1.406, 9.438], [7.23, 0.003, 11.778], [4.227, 2.58, 19.625], [5.902, 3.954, 19.175], [4.374, 3.919, 21.274], [0.804, 6.938, 23.528], [0.455, 9.735, 20.134], [7.814, 1.592, 21.345], [7.804, 5.573, 25.003], [9.555, 4.273, 24.632], [4.307, 1.689, 23.531], [4.307, 5.57, 25.0], [9.639, 5.511, 20.975], [7.811, 9.173, 18.297], [9.416, -0.321, 17.446], [7.598, 7.932, 19.857], [6.053, 9.522, 24.63], [6.057, 4.277, 24.63], [9.047, 1.138, 18.97], [6.202, 0.185, 20.961], [6.053, 8.05, 23.238], [0.8, 6.887, 21.373], [0.804, 1.688, 23.532], [7.656, 6.643, 21.456], [0.803, 8.378, 25.053], [7.802, 0.32, 25.007], [4.179, 7.852, 19.354], [9.56, 0.457, 20.901], [9.552, 9.524, 24.631], [2.555, 2.799, 23.246], [9.555, 2.8, 23.244], [7.801, 8.379, 25.05], [4.308, 3.13, 25.057], [2.542, 6.52, 19.345], [0.754, 1.432, 21.449], [1.015, 7.869, 15.052], [8.031, 4.24, 20.593], [4.301, 0.32, 25.002], [9.555, 8.049, 23.24], [2.554, 8.051, 23.24], [0.435, 3.054, 17.872], [7.804, 6.938, 23.525], [2.557, 5.088, 20.778], [2.852, 8.871, 20.466], [4.304, 6.938, 23.526], [2.556, 4.273, 24.633], [2.869, 1.154, 19.258], [0.805, 5.569, 25.001], [5.809, 10.192, 15.469], [5.942, 5.205, 20.955], [9.47, 7.004, 19.568], [2.91, 3.938, 19.214], [1.001, 7.879, 19.502], [5.627, 7.685, 15.132], [7.805, 3.13, 25.057], [8.066, 9.532, 20.987], [9.552, 5.521, 23.045], [6.097, 1.401, 19.36], [7.805, 1.687, 23.532], [4.327, 1.161, 21.359], [0.804, 3.127, 25.06], [2.547, 0.272, 23.046], [0.738, 5.266, 17.297], [2.554, 5.522, 23.046], [9.55, 0.271, 23.047], [2.351, 0.246, 20.845], [4.304, 8.378, 25.054], [6.052, 0.272, 23.046], [7.676, 2.706, 19.324], [4.385, 6.556, 21.216], [0.801, 0.319, 25.005], [6.056, 5.522, 23.043], [6.057, 2.8, 23.243], [2.553, 9.525, 24.631], [4.336, 2.373, 17.239], [0.666, 4.362, 20.755], [6.281, 2.319, 14.435], [0.606, 4.159, 17.598], [3.078, 9.579, 15.305], [2.837, 3.409, 15.804], [2.571, 8.572, 17.96], [6.657, 5.184, 17.625], [9.486, 4.328, 14.801], [5.193, 2.283, 14.044], [0.648, 0.168, 16.452], [5.69, 8.891, 20.333], [7.432, 6.843, 16.949], [4.725, 9.137, 14.492], [5.44, 4.811, 16.452], [8.301, 9.662, 15.947], [8.672, 5.151, 14.737], [0.048, 8.527, 17.668], [1.596, 9.086, 16.448], [5.286, 8.557, 17.737], [10.304, 3.513, 14.849], [6.114, 6.453, 19.235], [7.986, 3.814, 17.674], [6.768, 8.608, 16.59], [3.589, 2.925, 16.523], [7.369, 2.353, 14.817]]}, "run_times": ["melt and quench of 2 cells with the learned potential PET-MAD, 64 runs (170 atoms): 2,721 to 7,234 s each on 4 vCPUs (AMD EPYC, Intel Xeon).", "r²SCAN relaxation, 125 runs (170 atoms): 143 to 1,451 s each on 16 vCPUs (AMD EPYC, Intel Xeon).", "HSE06 single point, 4 runs (170 atoms): 526 to 774 s each on 16 vCPUs (AMD EPYC, Intel Xeon)."]}